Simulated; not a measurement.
{"formula": "CuH8C10O4F6", "space_group": "P-1", "property": "refractive index and optical absorption", "method": {"name": "r²SCAN+rVV10 by independent particles, moved to HSE06's gap, without excitons, local fields, phonons or spin–orbit coupling", "program": "dft", "known_error": "We have no test on magnets, and in our tests on 54 other crystals with direct gaps over 1.2 eV, it missed the refractive index measured below the gap by 3% on average."}, "notes": ["In a magnet one shift for all transitions is crude, and those within an ion's own shell, which colour many such crystals, are missing. Local fields, which are strong in a molecule or a molecular ion, would lower the index most along its bonds, and can halve the birefringence, though they hardly changed a carbonate's.", "The onsets share the error of HSE06's gap. In our tests on nine magnetic oxides of copper, HSE06's gap was always wider than the measured one, by 1.4 eV on average.", "Coordinates of k are in the reciprocal axes of the conventional cell.", "The remaining notes are on the crystal's structure and ground state.", "r²SCAN binds monovalent Cu in oxides too weakly against divalent Cu and the metal, by about 0.1 eV for each Cu atom in our test against measurement. So it makes Cu₂O unstable against CuO and Cu, though the real one is stable.", "Without a U, the gap in r²SCAN+rVV10 of a compound with moments on an open d shell can be several times too narrow.", "r²SCAN+rVV10 can choose the wrong magnetic order, or give one to a crystal that really has none."], "caution": "The crystal's structure or ground state is in some doubt; see the notes after the results.", "values": {"refractive_index_at_long_wavelengths": 1.63, "electronic_permittivity": 2.67, "refractive_index_at_589_nm": 1.66, "refractive_index_at_589_nm_by_polarisation": {"at 35° from c": 1.47, "at 55° from c": 1.71, "at 15° from b": 1.8}, "birefringence_at_long_wavelengths": 0.29, "birefringence_at_589_nm": 0.328, "abbe_number": 28, "onset_of_direct_absorption_at_1_per_μm_eV": 4.78, "onset_above_band_gap_eV": 0.92, "onset_of_direct_absorption_at_10_per_μm_eV": 4.81, "direct_absorption_at_589_nm_per_μm": 0, "efficiency_of_an_ideal_solar_cell_0.5_μm_thick_by_direct_absorption_percent": 0.0}, "structure": {"cell": {"a": 4.582, "b": 7.909, "c": 8.485, "alpha": 92.3, "beta": 100.39, "gamma": 106.97}, "sites": [["Cu", "1a", 0, 0, 0], ["H", "2i", 0.2339, 0.067, 0.6567], ["H", "2i", 0.2518, 0.5161, 0.1056], ["H", "2i", 0.3552, 0.3651, 0.8969], ["H", "2i", 0.5272, 0.6057, 0.2886], ["C", "2i", 0.2555, 0.7323, 0.6265], ["C", "2i", 0.3774, 0.7982, 0.1536], ["C", "2i", 0.4238, 0.0507, 0.7441], ["C", "2i", 0.4508, 0.627, 0.164], ["C", "2i", 0.473, 0.8866, 0.747], ["O", "2i", 0.1411, 0.7998, 0.0505], ["O", "2i", 0.3191, 0.1597, 0.161], ["F", "2i", 0.0578, 0.783, 0.5151], ["F", "2i", 0.0854, 0.6062, 0.702], ["F", "2i", 0.4225, 0.6571, 0.5479]], "relaxed_in": "r²SCAN+rVV10", "starting_structure": "a measured one from the Crystallography Open Database"}, "ground_state": {"method": "r²SCAN+rVV10", "program": "dft", "energy_above_hull_meV_per_atom": 260, "magnetic_order": "ferromagnetic", "kind_of_order_is_decided_in_this_method": false}, "notes_on_the_results": {"notes": ["Every transition is moved up by 1.78 eV, which makes the least direct gap 3.87 eV, as in HSE06. That is also its band gap, to within 0.02 eV.", "The transition across r²SCAN+rVV10's least direct gap, at the zone-boundary point k = (0.5, −0.5, 0), is forbidden or nearly so: its Kane energy 2|p|²/m is under 0.01 eV. The first transition at that point whose mean Kane energy is 1 eV or more lies 1.02 eV higher.", "Direct absorption that is under 1 per μm, but can still matter in a thick piece, begins at the least direct gap of 3.87 eV.", "Some polarisation reaches 1 per μm at 4.77 eV, and at 4.92 eV all of them do, a spread of 0.15 eV. The first polarisation lies at 44° from a and the last at 41° from c, 89° apart.", "Up to 11 eV, the mean ε₂, smoothed by 0.1 eV, has 7 peaks, of which the lowest in energy and the most prominent are 2.7 at 4.9 eV, 2.7 at 5.5 eV, 1.0 at 6.6 eV and 1.6 at 8.3 eV.", "The remaining notes are on the crystal's structure and ground state.", "Its volume ends 8% smaller than in the measured structure from which it began. The calculation leaves out thermal and zero-point expansion.", "The magnetic order is undecided, since the lowest states are too close to rank with confidence."]}, "run_times": {"this_property": ["HSE06 single point with band energies (29 atoms, 30 k-points, bands at 7 k-points, spin-polarised): 38 s on 16 vCPUs (AMD EPYC).", "r²SCAN+rVV10 single point with independent-particle optics (29 atoms, 160 k-points, 138 bands, k·p interpolation between the k-points, spin-polarised): 59 s on 16 vCPUs (AMD EPYC).", "r²SCAN+rVV10 single point with independent-particle optics (29 atoms, 160 k-points, 1 k-point for the optics, 38 empty bands, spin-polarised): 80 s on 16 vCPUs (AMD EPYC).", "Together these used 47 vCPU-minutes."]}}